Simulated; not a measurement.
{"formula": "KCeCl5", "space_group": "C2/c", "property": "spin–orbit splittings at the band edges", "method": {"name": "r²SCAN with spin–orbit coupling", "program": "dft", "known_error": "In our tests on 11 semiconductors with no atom heavier than tellurium, r²SCAN's split-off energies were typically 5% under the measured ones (in Carrier and Wei, arXiv:cond-mat/0403409), while its gaps are usually too narrow, and its spin splittings have had only one test against measurement (Sakano et al., arXiv:1205.3005)."}, "notes": ["The bands, and so the gap, were made self-consistent with spin–orbit coupling, with no atom moved.", "The crystal has an inversion, which with time reversal keeps every level twofold, so no band's spins are split.", "Coordinates of k are in the reciprocal axes of the conventional cell.", "The remaining notes are on the crystal's structure and ground state.", "The gap of a halide in r²SCAN+rVV10 is typically 25 to 35% too narrow, by our tests."], "caution": "The crystal's structure or ground state is in some doubt; see the notes after the results.", "values": {"r²SCAN_gap_without_the_coupling_eV": 1.65, "r²SCAN_gap_with_the_coupling_eV": 1.54, "valence_top_at": "zone-boundary point k = (0.5, 0.5, 0)", "conduction_bottom_at": "Γ", "valence_spin_splitting_meV": 0, "valence_spin_splitting_coefficient_α_eV_Å": 0, "conduction_spin_splitting_meV": 0, "conduction_spin_splitting_coefficient_α_eV_Å": 0}, "structure": {"cell": {"a": 11.513, "b": 7.424, "c": 10.921, "beta": 114.11}, "sites": [["K", "4e", 0, 0.4932, 0.25], ["Ce", "4a", 0, 0, 0], ["Cl", "4e", 0, 0.0509, 0.25], ["Cl", "8f", 0.1093, 0.3114, 1.0283], ["Cl", "8f", 0.2127, 0.16, 0.6247]], "relaxed_in": "r²SCAN+rVV10", "starting_structure": "a calculated one from the Alexandria database"}, "ground_state": {"method": "r²SCAN+rVV10", "program": "dft", "energy_above_hull_meV_per_atom": 53, "magnetic_order": "none"}, "notes_on_the_results": {"notes": ["Without the coupling, neither edge is a threefold level that lies clear of the other bands, so no split-off energy is given.", "The remaining notes are on the crystal's structure and ground state.", "The crystal's relaxation moved far from the starting structure."]}, "run_times": {"this_property": ["r²SCAN single point, 2 runs (14 atoms): 23 s (30 k-points) and 35 s (96 k-points) on 4 vCPUs (Intel Xeon).", "r²SCAN single point with band energies (14 atoms, 30 k-points, bands at 79 k-points): 3 s on one H100 GPU.", "r²SCAN single point with band energies, 2 runs (14 atoms, 30 k-points): 16 s (bands at 30 k-points) and 40 s (bands at 35 k-points) on 4 vCPUs.", "r²SCAN+SOC single point with band energies (14 atoms, 30 k-points, with a search for the band edges over many further k-points): 28 s on 16 vCPUs (Intel Xeon).", "Together these used 15 vCPU-minutes and 3 s of an H100."]}}